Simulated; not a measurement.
{"series": "Cl atoms in place of O in amorphous Ga–Zn oxide (Ga:Zn = 2:1)", "what_changes": "the site, named by the metals about the O that was taken out", "about": "These values are gathered from the members' own records, and the series may have further members that aren't given here. A pair of members is compared in the methods that have both. The methods disagree on it if two put it in opposite orders, each by more than any stated margin, and it's otherwise too close to tell if one is within that margin. Signs are counted likewise. A percentage is null where the mean size is within the margin. Agreement between methods doesn't show that they're right.", "quantities": [{"quantity": "the level (+1/−1) from the conduction edge, in eV", "methods_and_checks": ["Plane-wave PAW DFT in our DFT code, in periodic amorphous cells of about 72 metal atoms that a learned potential quenched and r²SCAN relaxed. r²SCAN found the structures, and the hybrids are single points there. DD-PBE0 has 1/ε∞ of exact exchange, and HISS is a double range-separated hybrid. Each site is an O that was chosen at random, apart from its cell's others. \"HSE06, relaxed\" is no single point, but has each structure converged again in HSE06. At each charge DFT relaxed starting structures about the site. Where a first round of those gave a form of the wanted sort, with an even number of electrons, a learned potential proposed more. The lowest form of that sort was taken, which needn't be the lowest in the cell. Where hops were searched, it then settled, step by step, into any lower minimum that it reaches with its charge kept, either over less than 0.2 eV or, if that minimum is no hop away, by a way no higher than its lowest hop. The film wasn't annealed about it. At +1 it's the ion Cl⁻ at the chosen O's site, or within 2.5 Å of it. At −1, r²SCAN searched for a form that traps two further electrons on metals, of which one lies within 4.2 Å of that site or of the ion. Where there is none, or the level (+1/−1) lies over the conduction edge, it's a shallow donor as far as this search shows, and any such trap is at most metastable. Its starts had the ion at or beside its site, so that form and level are for an ion that has had no time to diffuse away. Parting into a neutral vacancy and a distant ion is often lower, and is estimated apart, where both were calculated. That adds the vacancy's formation energy to that of the added ion that is its cell's lowest in r²SCAN, with no interaction or barrier. Charge 0 wasn't searched, since all three traps of one electron that we tested gave it to the band in a larger cell. A formation energy has the Fermi level at the same method's conduction edge, counts Cl from ½Cl₂ and O from ½O₂ at rest, and has Kumagai and Oba's correction for a charge's images. A level (q/q′) is the Fermi level at which those charges' lowest forms tie. Unless they say otherwise, levels are counted from the same method's conduction edge in the perfect cell, with its atoms at rest, so a positive one is in the band. The valence edge is that cell's highest filled level, and a level under it means that the holes would rather be in the band. Two charges' forms may lie at different places, and what is calculated from both then includes the energy of that move. A site that has no such form, as one that traps nothing, has no value. At 30 sites of ten such defects in three compositions, r²SCAN's search was repeated with up to twice the starts and other random shakes. Of their 55 forms, 51 kept their energy within 0.05 eV. The other four differed by 0.3 to 0.5 eV (20 to 35% of r²SCAN's mean gap), two each way, so a search can miss a lower form. The two that fell were among the five traps beside F or Cl, so the level (+1/−1) may well be too high, there by 0.15 eV. In cells four times as large, relaxed again in r²SCAN at the lower cutoff and with no new search, 55 formation energies moved by 0.13 eV, and 39 levels by 0.12 (root mean squares; both about 9% of that gap). Those of charged added O, of two holes and of two trapped electrons moved by up to 0.5. At the same structures, 16 r²SCAN levels differed in VASP by 0.04 eV, and 47 formation energies by 0.08 (root mean squares; 3 and 6% of that gap). At 15 sites this defect's formation energy at +1 was higher there, by 0.13 eV (9%) on average, for a reason that we haven't traced. From each method's conduction edge, 27 two-electron levels of added O, and of N, F or Cl in an O's place, lay on average 0.60 eV higher in r²SCAN than in the RPA with G₀W₀'s edge, and 0.42 higher in HSE06 (20 and 14% of G₀W₀'s gap). DD-PBE0's and HISS's differed from the RPA's by 2 and 4% of it (root mean squares). No energy or level of this defect in an amorphous film was compared with a measurement, so those and their trends with composition are unchecked. In crystals, the enthalpies of making ZnCl₂, GaCl₃ and InCl₃ from their metals' oxides and Cl₂, with O₂ given off, were compared with measured ones, at 298 K and with r²SCAN's harmonic modes. HSE06's were 0.06 eV off for each Cl (a root mean square; 25% of these small enthalpies), within our bar of 0.2 eV, r²SCAN's 28%, DD-PBE0's 24% and HISS's 9%. HSE06's changes between metals were off by 12% of the measured changes, within our bar of 50%. None has dispersion, which would lower these open crystals, so errors may cancel there. HSE06's gap of amorphous InGaZnO₄ is 21% under measured ones, and DD-PBE0's and HISS's are 8 to 9% over."], "members": [{"member": "cell 1, site 114 (Ga3)", "note": "Its charges' forms lie 4.0 Å apart.", "r²SCAN": -0.31, "HSE06": -0.58, "DD-PBE0": -1.08, "HISS": -0.88, "HSE06, relaxed": -0.6}, {"member": "cell 2, site 156 (Ga3)", "r²SCAN": 0.29, "HSE06": 0.03, "DD-PBE0": -0.49, "HISS": -0.26, "HSE06, relaxed": 0.01}, {"member": "cell 3, site 93 (Ga2Zn2)", "note": "One of its forms is shallow in r²SCAN.", "HSE06": 0.38, "DD-PBE0": -0.16, "HISS": 0.02, "HSE06, relaxed": 0.36}, {"member": "cell 4, site 104 (Ga2Zn)", "note": "A form of it settled lower while its hops were searched.", "r²SCAN": 0.42, "HSE06": 0.16, "DD-PBE0": -0.4, "HISS": -0.24, "HSE06, relaxed": 0.14}, {"member": "cell 5, site 164 (Ga2Zn)", "note": "A form of it settled lower while its hops were searched.", "r²SCAN": 0.72, "HSE06": 0.54, "DD-PBE0": 0.08, "HISS": 0.46, "HSE06, relaxed": 0.52}, {"member": "cell 6, site 79 (Ga3)", "r²SCAN": 0.38, "HSE06": 0.13, "DD-PBE0": -0.37, "HISS": -0.08, "HSE06, relaxed": 0.11}, {"member": "cell 7, site 112 (Ga2Zn)", "r²SCAN": 0.52, "HSE06": 0.28, "DD-PBE0": -0.24, "HISS": 0.03, "HSE06, relaxed": 0.24}, {"member": "cell 8, site 138 (Ga2Zn2)", "note": "Its defect led to a lower form of the cell.", "r²SCAN": 0.47, "HSE06": 0.22, "DD-PBE0": -0.31, "HISS": -0.08}]}, {"quantity": "the formation energy at charge +1, in eV"}, {"quantity": "the formation energy at charge −1, in eV"}, {"quantity": "the Fermi level at which the ion at charge +1 would take two electrons and part into a neutral vacancy and a distant ion, from the conduction edge, in eV"}, {"quantity": "the energy of filling the same site's vacancy from ½Cl₂, from charge 0 to +1, with electrons at the conduction edge, in eV"}, {"quantity": "the energy of filling the same site's vacancy from ½Cl₂, from charge +2 to +1, with electrons at the conduction edge, in eV"}, {"quantity": "the barrier of the lowest hop found at charge +1 (Cl moves to another place), in eV"}]}